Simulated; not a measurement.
{"formula": "Li2ZrO3", "space_group": "C2/c", "property": "orbital make-up of the electronic states", "method": {"name": "r²SCAN, with Löwdin's projections of the states", "program": "our DFT code", "known_error": "In our tests on 61 crystals, our DFT code and VASP agreed within 0.05 eV on a centre and 1 point on a share nine times in ten, but another choice of orbitals often changes a share by 10 to 60% of itself, and typically moves a centre by 0.1 eV, or by 0.3 for an early metal's d and 0.7 for a metal's p."}, "notes": ["Our DFT code projects the states on free atoms' orbitals, made orthogonal by Löwdin's method, and our own script averages over energy, so counts and shares are approximate.", "A shell's centre is the mean energy of the middle 80% of its filled states, over all its element's atoms, and its marks are the means around their 10% and 90% points. Its count includes its share of the bonds, so a formally empty shell has one too.", "What a shell has below the lowest energy that is counted, as in the 2s bands of N, O and F, is left out, so its count can be short.", "Energies are from the valence-band top, and states are counted down to −12 eV. A shell may have gaps between its marks, so its centre is a mean and needn't be a level. Weight in a distant band can pull a mark far out, and the centre too.", "The shares of the highest filled and the lowest empty state are means over any states that are degenerate with them. Those within 0.3 eV can differ, since a flatter band nearby can outweigh that state.", "The rest of the states lies in shells that aren't named, such as most elements' outer s, or in no orbital, as between the atoms. Most metals' empty p shells aren't projected on, so their neighbours' counts and shares take in part of that weight.", "The remaining notes are on the crystal's structure and ground state.", "The gap in r²SCAN is typically 20 to 30% too narrow, by our tests."], "structure": {"cell": {"a": 5.371, "b": 9.034, "c": 5.397, "beta": 112.03}, "sites": [["Li", "4e", 0, 0.2413, 0.25], ["Li", "4e", 0, 0.925, 0.25], ["Zr", "4e", 0, 0.5913, 0.25], ["O", "4c", 0.25, 0.25, 0], ["O", "8f", 0.2309, 0.4243, 0.5127]], "relaxed_in": "r²SCAN", "starting_structure": "a calculated one from the Materials Project"}, "values": {"filled_shells": {"Zr 4d": {"electrons_per_atom": 1.8, "centre_eV": -2.75, "lower_mark_eV": -3.6, "upper_mark_eV": -1.4}, "O 2p": {"electrons_per_atom": 5.1, "centre_eV": -1.65, "lower_mark_eV": -3.3, "upper_mark_eV": -0.3}}, "shares_within_0.3_eV_of_the_valence_band_top_percent": {"O 2p": 97, "Zr 4d": 1, "the rest": 2}, "shares_within_0.3_eV_of_the_conduction_band_bottom_percent": {"Zr 4d": 87, "O 2p": 9, "the rest": 3}, "shares_of_the_highest_filled_state_percent": {"O 2p": 98, "the rest": 2}, "shares_of_the_lowest_empty_state_percent": {"Zr 4d": 90, "O 2p": 6, "the rest": 4}}, "ground_state": {"method": "r²SCAN", "program": "our DFT code", "energy_above_hull_meV_per_atom": 0, "magnetic_order": "none"}, "run_times": {"this_property": ["Our DFT code, r²SCAN single point with density of states (12 atoms, 180 k-points, 1,859-point k-mesh for the density of states): 14 s on 16 vCPUs (AMD EPYC)."]}}